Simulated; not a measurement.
{"series": "A metal's adatom takes a ligand from the terrace and desorbs (the element that it takes: O; the atoms of that element that it already has: 3; its other ligands, which are O atoms: 0; the atoms of that element on the cell's terrace: 4)", "what_changes": "the metal and its face", "about": "These values are gathered from the members' own records, and the series may have further members that aren't given here. A pair of members is compared in the methods that have both. The methods disagree on it if two put it in opposite orders, each by more than any stated margin, and it's otherwise too close to tell if one is within that margin. Signs are counted likewise. A percentage is null where the mean size is within the margin. Agreement between methods doesn't show that they're right.", "quantities": [{"quantity": "the reaction energy of the ligand's uptake, to the lowest adsorbed product found, in eV", "methods_and_checks": ["Plane-wave PAW DFT on slabs in the DFT code, with no zero-point terms. A learned potential proposed the structures, r²SCAN+rVV10 converged them, and any other method is a single point on those. This sort of step hasn't been checked against measurements. In a related check of 14 measured bonds of H, O, Cl and I atoms to metals, r²SCAN+rVV10 overbound by a mean 12% (28% in the four with a halogen), where RPBE erred by 5%. RPBE has no dispersion term, so can put a state that dispersion binds, as it does a large adsorbed molecule, far too high. The methods' agreement is therefore also counted without it."], "members": [{"member": "Ru on Ru(0001)", "note": "Its own record lists a doubt. It counts from a form of the surface 0.40 eV below the prepared one.", "r²SCAN+rVV10": 0.55, "rev-vdW-DF2": 0.44, "RPBE": 0.48}, {"member": "Ru on Ru(10-10)", "note": "Its own record lists a doubt.", "r²SCAN+rVV10": 0.02, "rev-vdW-DF2": 0.03, "RPBE": 0.01}], "agreement": {"margin": 0.03, "all methods but RPBE": {"on_each_member's_sign": {"agree": 1, "disagree": 0, "too_close_to_tell": 1}, "on_each_pair's_order": {"agree": 1, "disagree": 0}}, "all methods": {"on_each_member's_sign": {"agree": 1, "disagree": 0, "too_close_to_tell": 1}, "on_each_pair's_order": {"agree": 1, "disagree": 0}}, "rev-vdW-DF2 against r²SCAN+rVV10": {"on_each_member's_sign": {"agree": 1, "disagree": 0, "too_close_to_tell": 1}, "on_each_pair's_order": {"agree": 1, "disagree": 0}, "mean_difference": -0.05, "mean_absolute_difference_as_percent_of_the_mean_size": 21.1, "mean_absolute_difference_in_changes_between_members_as_percent_of_their_mean_size": 22.6}, "RPBE against r²SCAN+rVV10": {"on_each_member's_sign": {"agree": 1, "disagree": 0, "too_close_to_tell": 1}, "on_each_pair's_order": {"agree": 1, "disagree": 0}, "mean_difference": -0.04, "mean_absolute_difference_as_percent_of_the_mean_size": 14.0, "mean_absolute_difference_in_changes_between_members_as_percent_of_their_mean_size": 11.3}}}, {"quantity": "the desorption energy of the lowest adsorbed product found, in eV", "methods_and_checks": ["Plane-wave PAW DFT on slabs in the DFT code, with no zero-point terms. A learned potential proposed the structures, r²SCAN+rVV10 converged them, and any other method is a single point on those. This sort of step hasn't been checked against measurements. In a related check of 14 measured bonds of H, O, Cl and I atoms to metals, r²SCAN+rVV10 overbound by a mean 12% (28% in the four with a halogen), where RPBE erred by 5%. RPBE has no dispersion term, so can put a state that dispersion binds, as it does a large adsorbed molecule, far too high. The methods' agreement is therefore also counted without it."], "members": [{"member": "Ru on Ru(0001)", "note": "Its own record lists a doubt.", "r²SCAN+rVV10": 4.99, "rev-vdW-DF2": 4.34, "RPBE": 2.55}, {"member": "Ru on Ru(10-10)", "note": "Its own record lists a doubt.", "r²SCAN+rVV10": 7.23, "rev-vdW-DF2": 6.5, "RPBE": 4.49}], "agreement": {"margin": 0.03, "all methods but RPBE": {"on_each_member's_sign": {"agree": 2, "disagree": 0}, "on_each_pair's_order": {"agree": 1, "disagree": 0}}, "all methods": {"on_each_member's_sign": {"agree": 2, "disagree": 0}, "on_each_pair's_order": {"agree": 1, "disagree": 0}}, "rev-vdW-DF2 against r²SCAN+rVV10": {"on_each_member's_sign": {"agree": 2, "disagree": 0}, "on_each_pair's_order": {"agree": 1, "disagree": 0}, "mean_difference": -0.69, "mean_absolute_difference_as_percent_of_the_mean_size": 11.3, "mean_absolute_difference_in_changes_between_members_as_percent_of_their_mean_size": 3.6}, "RPBE against r²SCAN+rVV10": {"on_each_member's_sign": {"agree": 2, "disagree": 0}, "on_each_pair's_order": {"agree": 1, "disagree": 0}, "mean_difference": -2.59, "mean_absolute_difference_as_percent_of_the_mean_size": 42.4, "mean_absolute_difference_in_changes_between_members_as_percent_of_their_mean_size": 13.4}}}, {"quantity": "the reaction energy, to the product in the gas, in eV", "methods_and_checks": ["Plane-wave PAW DFT on slabs in the DFT code, with no zero-point terms. A learned potential proposed the structures, r²SCAN+rVV10 converged them, and any other method is a single point on those. This sort of step hasn't been checked against measurements. In a related check of 14 measured bonds of H, O, Cl and I atoms to metals, r²SCAN+rVV10 overbound by a mean 12% (28% in the four with a halogen), where RPBE erred by 5%. RPBE has no dispersion term, so can put a state that dispersion binds, as it does a large adsorbed molecule, far too high. The methods' agreement is therefore also counted without it."], "members": [{"member": "Ru on Ru(0001)", "note": "Its own record lists a doubt. It counts from a form of the surface 0.40 eV below the prepared one.", "r²SCAN+rVV10": 5.55, "rev-vdW-DF2": 4.78, "RPBE": 3.02}, {"member": "Ru on Ru(10-10)", "note": "Its own record lists a doubt.", "r²SCAN+rVV10": 7.25, "rev-vdW-DF2": 6.52, "RPBE": 4.51}], "agreement": {"margin": 0.03, "all methods but RPBE": {"on_each_member's_sign": {"agree": 2, "disagree": 0}, "on_each_pair's_order": {"agree": 1, "disagree": 0}}, "all methods": {"on_each_member's_sign": {"agree": 2, "disagree": 0}, "on_each_pair's_order": {"agree": 1, "disagree": 0}}, "rev-vdW-DF2 against r²SCAN+rVV10": {"on_each_member's_sign": {"agree": 2, "disagree": 0}, "on_each_pair's_order": {"agree": 1, "disagree": 0}, "mean_difference": -0.75, "mean_absolute_difference_as_percent_of_the_mean_size": 11.7, "mean_absolute_difference_in_changes_between_members_as_percent_of_their_mean_size": 2.4}, "RPBE against r²SCAN+rVV10": {"on_each_member's_sign": {"agree": 2, "disagree": 0}, "on_each_pair's_order": {"agree": 1, "disagree": 0}, "mean_difference": -2.63, "mean_absolute_difference_as_percent_of_the_mean_size": 41.2, "mean_absolute_difference_in_changes_between_members_as_percent_of_their_mean_size": 12.4}}}]}